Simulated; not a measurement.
{"formula": "Cu2InGaS4", "space_group": "I-42m", "property": "orbital make-up of the electronic states", "method": {"name": "r²SCAN, with Löwdin's projections of the states", "program": "our DFT code", "known_error": "In our tests on 61 crystals, our DFT code and VASP agreed within 0.05 eV on a centre and 1 point on a share nine times in ten, but another choice of orbitals often changes a share by 10 to 60% of itself, and typically moves a centre by 0.1 eV, or by 0.3 for an early metal's d and 0.7 for a metal's p."}, "notes": ["Our DFT code projects the states on free atoms' orbitals, made orthogonal by Löwdin's method, and our own script averages over energy, so counts and shares are approximate.", "A shell's centre is the mean energy of the middle 80% of its filled states, over all its element's atoms, and its marks are the means around their 10% and 90% points. Its count includes its share of the bonds, so a formally empty shell has one too.", "Energies are from the valence-band top, and states are counted down to −12 eV, or −17 for In 5s, In 5p, Ga 4s, Ga 4p and S 3p. A shell may have gaps between its marks, so its centre is a mean and needn't be a level. Weight in a distant band can pull a mark far out, and the centre too.", "The shares of the highest filled and the lowest empty state are means over any states that are degenerate with them. Those within 0.3 eV can differ, since a flatter band nearby can outweigh that state.", "The rest of the states lies in shells that aren't named, such as most elements' outer s, or in no orbital, as between the atoms. At the lowest empty state it is so large that the named shells are a poor description. Most metals' empty p shells aren't projected on, so their neighbours' counts and shares take in part of that weight.", "These states are calculated without spin–orbit coupling, which would split In 5p.", "The remaining notes are on the crystal's structure and ground state.", "r²SCAN puts Cu's and Ag's filled d levels too high, so such a compound's gap is typically 0.6 to 1.1 eV too narrow, and can close."], "structure": {"cell": {"a": 5.427, "c": 10.775}, "sites": [["Cu", "4d", 0, 0.5, 0.25], ["In", "2a", 0, 0, 0], ["Ga", "2b", 0, 0, 0.5], ["S", "8i", 0.2346, 0.2346, 0.3672]], "relaxed_in": "r²SCAN", "starting_structure": "a calculated one from the Alexandria database"}, "values": {"filled_shells": {"Cu 3d": {"electrons_per_atom": 9.8, "centre_eV": -1.8, "lower_mark_eV": -4.0, "upper_mark_eV": -0.7}, "In 5s": {"electrons_per_atom": 1.0, "centre_eV": -7.25, "lower_mark_eV": -14.1, "upper_mark_eV": -3.2}, "In 5p": {"electrons_per_atom": 1.5, "centre_eV": null, "lower_mark_eV": null, "upper_mark_eV": -2.2}, "Ga 4s": {"electrons_per_atom": 1.0, "centre_eV": -8.62, "lower_mark_eV": -14.6, "upper_mark_eV": -4.1}, "Ga 4p": {"electrons_per_atom": 1.7, "centre_eV": null, "lower_mark_eV": null, "upper_mark_eV": -2.4}, "S 3p": {"electrons_per_atom": 4.7, "centre_eV": -4.23, "lower_mark_eV": -6.6, "upper_mark_eV": -1.3}}, "shares_within_0.3_eV_of_the_valence_band_top_percent": {"Cu 3d": 53, "S 3p": 43, "Ga 4p": 1, "In 5p": 1, "the rest": 3}, "shares_within_0.3_eV_of_the_conduction_band_bottom_percent": {"In 5s": 24, "S 3p": 23, "Ga 4s": 10, "Cu 3d": 6, "the rest": 36}, "shares_of_the_highest_filled_state_percent": {"Cu 3d": 51, "S 3p": 47, "the rest": 1}, "shares_of_the_lowest_empty_state_percent": {"In 5s": 25, "S 3p": 15, "Ga 4s": 12, "Cu 3d": 3, "the rest": 44}}, "ground_state": {"method": "r²SCAN", "program": "our DFT code", "energy_above_hull_meV_per_atom": 3, "magnetic_order": "none"}, "notes_on_the_results": {"notes": ["Part of In 5p lies far down, among the s bands, which pull its lower mark down to −14.2 eV, and can pull its centre too, which comes out at −6.78 eV, so neither is given as a value.", "Part of Ga 4p lies far down, among the s bands, which pull its lower mark down to −14.1 eV, and can pull its centre too, which comes out at −7.32 eV, so neither is given as a value."]}, "run_times": {"this_property": ["Our DFT code, r²SCAN single point with density of states (8 atoms, 6×6×6 k-mesh, 12×12×12 k-mesh for the density of states): 15 s on 16 vCPUs (AMD EPYC)."]}}